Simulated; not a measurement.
{"formula": "Fe2Sb", "space_group": "I4/mmm", "property": "orbital make-up of the electronic states", "method": {"name": "r²SCAN, with Löwdin's projections of the states", "program": "our DFT code", "known_error": "In our tests on 61 crystals, our DFT code and VASP agreed within 0.05 eV on a centre and 1 point on a share nine times in ten, but another choice of orbitals often changes a share by 10 to 60% of itself, and typically moves a centre by 0.1 eV, or by 0.3 for an early metal's d and 0.7 for a metal's p."}, "notes": ["Our DFT code projects the states on free atoms' orbitals, made orthogonal by Löwdin's method, and our own script averages over energy, so counts and shares are approximate.", "A shell's centre is the mean energy of the middle 80% of its filled states, over all its element's atoms, and its marks are the means around their 10% and 90% points. Its count includes its share of the bonds, so a formally empty shell has one too.", "Energies are from the Fermi level, and states are counted down to −12 eV, or −17 for Sb 5s and Sb 5p. A shell may have gaps between its marks, so its centre is a mean and needn't be a level. Weight in a distant band can pull a mark far out, and the centre too.", "Densities of states are of both spins, and are converged to about 5%, except beside narrow peaks and in dips. Those at the Fermi level are averaged over about 0.1 eV, so beside a steep edge they take in its tail.", "The rest of the states lies in shells that aren't named, such as most elements' outer s, or in no orbital, as between the atoms. Most metals' empty p shells aren't projected on, so their neighbours' counts and shares take in part of that weight.", "These states are calculated without spin–orbit coupling, which would split Sb 5p.", "The remaining notes are on the crystal's structure and ground state.", "r²SCAN puts the magnetic metals Cr, Fe and Co too low in energy beside many of their compounds, so one that has been made can seem unstable, most of all where that element is among its competing phases.", "r²SCAN can give a metal moments that are too large, or that the real one lacks, and can choose the wrong order."], "caution": "The crystal's structure or ground state is in some doubt; see the notes after the results.", "structure": {"cell": {"a": 4.033, "c": 12.096}, "sites": [["Fe", "4c", 0, 0.5, 0], ["Fe", "4e", 0, 0, 0.1191], ["Sb", "4e", 0, 0, 0.3482]], "relaxed_in": "r²SCAN", "starting_structure": "a calculated one from the Alexandria database"}, "values": {"filled_shells": {"Fe 3d": {"electrons_per_atom": 6.7, "centre_eV": -2.93, "lower_mark_eV": -4.9, "upper_mark_eV": -1.0}, "Sb 5s": {"electrons_per_atom": 1.7, "centre_eV": -9.93, "lower_mark_eV": -11.6, "upper_mark_eV": -4.4}, "Sb 5p": {"electrons_per_atom": 3.8, "centre_eV": -3.76, "lower_mark_eV": -6.4, "upper_mark_eV": -1.0}}, "states_at_the_fermi_level_per_eV_per_atom": 0.43, "mean_states_per_eV_per_atom_in_ranges_from_the_fermi_level": {"−1.5 to 0 eV": 0.76, "−0.3 to 0 eV": 0.38, "0 to 0.3 eV": 0.69, "0 to 1.5 eV": 0.73}, "shares_at_the_fermi_level_percent": {"Fe 3d": 69, "Sb 5p": 21, "Sb 5s": 2, "the rest": 8}, "states_at_the_fermi_level_per_eV_per_atom_of_its_element": {"Fe 3d": 0.45, "Sb 5s": 0.028, "Sb 5p": 0.27}}, "ground_state": {"method": "r²SCAN", "program": "our DFT code", "energy_above_hull_meV_per_atom": 31, "magnetic_order": "antiferromagnetic", "kind_of_order_is_decided_in_this_method": false}, "notes_on_the_results": {"notes": ["Within 1.5 eV of the Fermi level the density of states, per eV and atom and averaged over about 0.1 eV, is highest (1.73) at −1.45 eV. It stays above half of that from −2.03 to −1.23 eV, which reaches beyond those 1.5 eV. Within 1.5 eV of the Fermi level it is lowest (0.38) at −0.15 eV.", "The remaining notes are on the crystal's structure and ground state.", "The magnetic order is undecided, since the lowest states are too close to rank with confidence."]}, "run_times": {"this_property": ["Our DFT code, r²SCAN single point with density of states (12 atoms, 243 k-points, 1,536-point k-mesh for the density of states, spin-polarised): 55 s on 16 vCPUs (Intel Xeon)."]}}